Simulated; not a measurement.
{"formula": "Mg2Pd9Sn", "space_group": "I4mm", "property": "optical response and colour of a metal", "method": {"name": "r²SCAN", "program": "dft", "known_error": "In our tests on 21 metals, its reflectance near 633 nm missed the measured one by 4 percentage points in the median, but by 19 to 28 in copper, TiN and AuAl₂, and in an earlier test by 38 in VN."}, "notes": ["The spectrum is that of independent particles, without local fields or spin–orbit coupling. The free electrons' damping isn't calculated, but taken as 0.1 eV. The transitions between bands are smeared by 0.1 eV, and their lifetimes, which would smooth peaks and dips, are left out.", "A reflectance is a flat surface's at normal incidence, and the colour is that of its mirror reflection in daylight. They and ε are means over polarisations. The film is free-standing and has that mean ε, and the sunlight is AM1.5G. The sphere is far smaller than the wavelength, and a value for a range is a mean over photon energy.", "The lowest plasmon is taken as the first energy at which ε₁ rises through zero with an ε₂ under 2, or under 5 if that zero is sharp."], "structure": {"cell": {"a": 4.009, "c": 23.134}, "sites": [["Mg", "2a", 0, 0, 0], ["Mg", "2a", 0, 0, 0.1633], ["Pd", "2a", 0, 0, 0.3302], ["Pd", "2a", 0, 0, 0.4987], ["Pd", "2a", 0, 0, 0.6648], ["Pd", "4b", 0, 0.5, 0.0818], ["Pd", "4b", 0, 0.5, 0.2471], ["Pd", "4b", 0, 0.5, 0.4156], ["Sn", "2a", 0, 0, 0.8325]], "relaxed_in": "r²SCAN", "starting_structure": "a calculated one, made by putting other elements into a structure from the Materials Project or the Crystallography Open Database and relaxing it with the learned potential PET-OMat"}, "values": {"unscreened_plasma_energy_of_free_electrons_eV": 3.61, "least_unscreened_plasma_energy_over_polarisations_eV": 3.43, "polarisation_of_plasmon_and_onset": "none, as they are those of the mean ε", "lowest_plasmon_eV": null, "interband_onset_eV": null, "reflectance_percent": {"450 nm": 57, "550 nm": 60, "633 nm": 65, "650 nm": 66}, "permittivity_at_633_nm": {"ε1": -10, "ε2": 19}, "interband_ε2": {"0.5 eV": 85, "0.75 eV": 60, "1 eV": 54, "1.25 eV": 38, "1.5 eV": 29, "2 eV": 18, "3 eV": 11, "5 eV": 5.4}, "plasmonic_quality_−ε1/ε2_at_633_nm": 0.53, "colour_CIELAB": {"L*": 82, "a*": 3, "b*": 3, "C*": 4}, "sunlight_absorbed_by_an_opaque_piece_percent": 34, "daylight_through_a_10_nm_film_percent": 26, "width_of_hyperbolic_range_eV": 0.0, "absorption_of_a_small_sphere_in_water_um2_per_um3": {"400 to 700 nm": 17, "700 to 1350 nm": 4.0}, "mean_interband_ε2_from_800_to_2500_nm": 51}, "ground_state": {"method": "r²SCAN", "program": "dft", "energy_above_hull_meV_per_atom": 8, "magnetic_order": "none"}, "notes_on_the_results": {"notes": ["The free electrons' plasma energy is 3.61 eV (3.7 across c and 3.4 along c). The mean ε₁ first rises through zero at 7.26 eV, but with an ε₂ of 2.8 that is too damped to count as a plasmon. With such a loss a zero counts only if its width is under a fifth of its energy, and this one's width is 6.55 eV. The mean ε has no plasmon up to 24 eV.", "The mean ε₂ of the transitions between bands is already over 1 at 0.3 eV, the lowest energy that is looked at, so no onset is given.", "At 633 nm, depending on the polarisation, it reflects 64% across c and 68% along c, a contrast of 4 points.", "The absorption of a small sphere of it in water has no strong, clear peak between 0.5 and 5 eV, but rises to 86 μm² per μm³ by 5 eV. The sphere's plasmon needs ε₁ near −3.5 and a small ε₂.", "From 7.21 eV to 7.27 eV, ε₁ is negative for one polarisation and positive for another. But to count as hyperbolic it has to be larger in size than ε₂ in both, and no such range is 0.05 eV wide. Within that stretch it comes nearest at 7.25 eV, where ε is −0.03 + 2.8i across c and 0.03 + 3.0i along c."]}, "run_times": {"this_property": ["r²SCAN single point with independent-particle optics (12 atoms, 324 k-points, 162-point k-mesh for the optics, 201 bands, k·p interpolation between the k-points): 3.2 min on 4 vCPUs (AMD EPYC)."]}}